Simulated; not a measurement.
{"step": "C2H5* + O* → CH3CH* + OH*", "face": "Co(0001)", "about": "Part of a network of reactions for the thermal atomic layer deposition of Co on itself. The slab was cut from the crystal at rev-vdW-DF2's lattice (a = 2.478, c = 4.003 Å), and is 6.0 Å thick, with its lowest 50% of atoms held. It's a magnet in rev-vdW-DF2, with up to 1.7 μB on an atom, and the learned potentials that proposed its structures take no spin. In rev-vdW-DF2's tests of this slab with Cl, CO and an adatom, a finer k-mesh than the energies' moved an energy of adsorption by up to 0.02 eV (1.2%), a wider cell (where the site was the same) by 0.01 eV (0.7%), and more held layers by 0.02 eV (0.9%), where the percentages are of those energies' mean size. r²SCAN+rVV10 makes the clean slab a stronger magnet than rev-vdW-DF2 does (1.80 μB an atom against 1.67), and can stand apart on it: counted from CH₄ and H₂, it puts a C atom 0.67 eV higher, against at most 0.13 on the pure metals without spin.", "method": "Plane-wave PAW DFT in our DFT code. rev-vdW-DF2 made the structures and vibrations, from starts that learned potentials proposed, and r²SCAN+rVV10, optB88-vdW and RPBE are single points on those structures. optB88-vdW is close kin to rev-vdW-DF2, so their agreement shows little, and RPBE has no dispersion, so it binds large fragments too weakly. A star marks what is adsorbed. Each fragment is alone in its cell on a clean face, where a film that grows is crowded and rough. Energies are electronic, with no zero-point energy unless they say so. The slab is Co64, with its lowest 32 atoms held, in a cell of 0.85 nm² by 22.5 Å, with a dipole correction. Its k-mesh is 2×2 shifted for structures and 3×3 shifted for energies, which are extrapolated from a Gaussian smearing of 0.2 eV. Each energy had a search for lower electronic states. rev-vdW-DF2's also tested for a magnet, and the other methods have spin only where it found one. Wavenumbers are with the slab held still, so by the reduced mass the stretch of a bond to one of its atoms is too low, by up to about half where that atom is much the lighter. Reactants and products are each at their lowest found, and apart, from runs that aren't among those timed here. Atoms count as bonded within 1.22 times the sum of their covalent radii plus 0.1 Å, and hollows of different stacking aren't told apart.", "search": "The learned potential PET-MAD began 18 scans and 40 guesses with the bonds half made, and refined the lowest, which it also tried at 24 other places. Another learned potential climbed from 32 copies of the lowest tops. DFT tried 4 of the lowest paths, and a lower one may exist. Moves between sites and conformers are taken to be faster than the step. One calculator jumped between all these structures, which is the likely cause of any warning on its trajectory's energy.", "known_errors": ["Against 15 barriers of small molecules on Ru, Rh, Ir and NiAl, derived from measurements (three are those of functionals that match molecular beams, one of them RPBE), the mean absolute error was 0.41 eV (46% of the mean size) in rev-vdW-DF2, 0.50 (55%) in r²SCAN+rVV10, 0.35 (39%) in optB88-vdW and 0.16 (18%) in RPBE. On average rev-vdW-DF2 put the 7 from the gas 0.56 eV (77%) too low, the 5 splittings on the surface 0.29 eV (31%) too low and the 3 recombinations 0.28 eV (22%) too high. In rev-vdW-DF2, 29 differences between them of over 0.2 eV (0.87 on average) were 58% off, and 86% had the right sign. So rev-vdW-DF2 missed our pass mark (0.2 eV and 25%, with differences under 50% off and 85% right in sign). RPBE met it. Trends between faces are barely tested. No measured case had a halogen, a precursor or a large ligand, or was on Mo or a silicide.", "A random 162 steps were searched again on PET-MAD alone, about three times as hard and from another seed. In rev-vdW-DF2 its top was over 0.1 eV lower (about 14% of a typical barrier) in 24, and that much higher in 11. Only 10 of the lower ones were converged saddles that lead to the products, and those were at most 0.5 eV lower.", "As a test of the program alone, VASP made r²SCAN+rVV10 single points on the same structures for 1099 steps of smaller fragments without spin. Its barriers differed from our DFT code's by a mean 0.004 eV (0.6% of their mean size), and by at most 0.03."], "outcome": "The top is a saddle that was converged on DFT's forces, with a negative curvature along its mode. DFT relaxations from its two sides gave the structures before and after it. Those could stop at 0.05 eV/Å, so either may be a shelf and no true minimum.", "top_above_the_reactants_eV": {"rev-vdW-DF2": 1.15, "r²SCAN+rVV10": 1.24, "optB88-vdW": 1.19, "RPBE": 1.1, "range": "0.14 eV, 12% of their mean size (0.09 eV without RPBE)"}, "reaction_energy_eV": {"rev-vdW-DF2": 0.12, "r²SCAN+rVV10": 0.25, "optB88-vdW": 0.13, "RPBE": 0.08, "range": "0.17 eV, 117% of their mean size (0.13 eV without RPBE)", "signs": "agree"}, "rates": {"about": "By transition-state theory, at kT/h over the highest in free energy of the top and the two sides, with no tunnelling, diffusion or count of equivalent paths. Where two fragments meet, a constant is per site, and is to be multiplied by both coverages. The adsorbate's atoms vibrate harmonically on a rigid slab, with imaginary modes and those under 50 cm⁻¹ raised to that, which understates the entropy of what is loosely bound.", "°C": [200, 300, 400], "forward": {"rev-vdW-DF2_zero_point_change_to_the_top_eV": -0.12, "rev-vdW-DF2_prefactor_over_the_top_at_300_°C_per_s": "1.3e+13", "log10_rate_constant_per_s": {"rev-vdW-DF2": [2.1, 4.1, 5.5], "r²SCAN+rVV10": [1.2, 3.3, 4.9], "optB88-vdW": [1.8, 3.8, 5.2], "RPBE": [2.6, 4.5, 5.9], "range": [1.4, 1.2, 1.0], "range_without_RPBE": [0.9, 0.8, 0.6]}}, "backward": {"rev-vdW-DF2_zero_point_change_to_the_top_eV": -0.1, "rev-vdW-DF2_prefactor_over_the_top_at_300_°C_per_s": "5.1e+12", "log10_rate_constant_per_s": {"rev-vdW-DF2": [2.8, 4.6, 5.8], "r²SCAN+rVV10": [3.3, 4.9, 6.1], "optB88-vdW": [2.5, 4.3, 5.6], "RPBE": [2.9, 4.6, 5.8], "range": [0.8, 0.6, 0.5], "range_without_RPBE": [0.8, 0.6, 0.5]}}}, "in_rev-vdW-DF2": {"apart": {"C2H5*": "C to 3 Co; C to 1 Co", "O*": "O to 3 Co", "CH3CH*": "C to 3 Co; H to 1 Co", "OH*": "O to 3 Co"}, "along_the_path": {"before": {"eV_against_the_top_on_the_structures_mesh": -1.15, "parting_C1–H3_Å": 1.13, "forming_H3–O8_Å": 3.59, "bonded": "C to 3 Co; O to 3 Co"}, "top": {"eV_against_the_top_on_the_structures_mesh": 0.0, "parting_C1–H3_Å": 1.47, "forming_H3–O8_Å": 1.26, "bonded": "C to 3 Co; H to 1 Co (×2); O to 3 Co"}, "after": {"eV_against_the_top_on_the_structures_mesh": -0.83, "parting_C1–H3_Å": 3.05, "forming_H3–O8_Å": 0.97, "bonded": "C to 3 Co; H to 1 Co; O to 3 Co"}}, "at_the_top": {"bonds_to_the_slab_Å": {"C1–Co(s)": [2.02, 2.05, 2.13], "H2–Co(s)": [1.79], "H3–Co(s)": [1.75], "O8–Co(s)": [1.9, 1.91, 2.12]}, "own_bonds_Å": {"C1–H2": 1.16, "C1–C4": 1.53, "C4–H5": 1.1, "C4–H6": 1.1, "C4–H7": 1.1}, "bader_charge_e": -1.11, "bader_charges_e": {"C1": -0.54, "H2": -0.02, "H3": 0.35, "C4": 0.04, "H5": 0.02, "H6": 0.01, "H7": 0.01, "O8": -0.98}, "work_function_eV": {"clean": 5.21, "with_it": 4.77}, "d_band_centre_of_the_bonded_atoms_when_clean_eV": -1.39, "moment_of_the_cell_μB": {"clean": 106.89, "with_it": 106.16}, "largest_move_of_a_slab_atom_Å": 0.11, "wavenumbers_cm-1": "1569i 100 138 155 216 278 321 379 411 485 674 962 968 979 1067 1334 1347 1417 1419 1465 2323 2907 2971 3004", "structure_Å": "C1 0.00 0.00 1.54; H2 1.03 -0.47 1.79; H3 0.66 1.31 1.68; C4 -0.81 -0.18 2.83; H5 -0.92 -1.25 3.09; H6 -1.81 0.25 2.74; H7 -0.30 0.32 3.68; O8 1.48 2.22 1.35; Co(s) -1.18 -0.71 0.06; Co(s) -0.03 1.44 0.08; Co(s) 1.29 -0.76 0.03; Co(s) 2.61 1.43 0.05; Co(s) 1.28 3.63 0.08"}}, "run_times": ["a search for a fragment's poses with the learned potential PET-MAD (71 atoms): 140 s on 16 vCPUs (AMD EPYC).", "a search for a step's saddles with the learned potential PET-MAD (72 atoms): 1,664 s on 16 vCPUs (AMD EPYC).", "rev-vdW-DF2 search for a saddle and its ends in our DFT code, with the learned potential PET-MAD choosing the steps, 2 runs (72 atoms): 667 to 3,642 s each on 16 vCPUs (AMD EPYC, Intel Xeon).", "rev-vdW-DF2 relaxation of a slab in our DFT code (64 atoms): 82 s on 16 vCPUs (Intel Xeon).", "rev-vdW-DF2 single point on a slab in our DFT code, with a search for lower electronic states, 3 runs (64 to 72 atoms): 138 to 610 s each on 16 vCPUs (Intel Xeon).", "r²SCAN+rVV10 single point on a slab in our DFT code, with a search for lower electronic states, 2 runs (64 to 72 atoms): 241 to 300 s each on 16 vCPUs (AMD EPYC).", "optB88-vdW single point on a slab in our DFT code, with a search for lower electronic states, 2 runs (64 to 72 atoms): 196 to 277 s each on 16 vCPUs (AMD EPYC, Intel Xeon).", "RPBE single point on a slab in our DFT code, with a search for lower electronic states, 2 runs (64 to 72 atoms): 124 to 326 s each on 16 vCPUs (AMD EPYC, Intel Xeon).", "searches for saddles and their ends with a learned potential, and not DFT (72 atoms): 6 s on one shared H100.", "rev-vdW-DF2 force constants of an adsorbate by finite differences in our DFT code, 2 runs (72 atoms): 745 s each on 16 vCPUs (Intel Xeon)."]}